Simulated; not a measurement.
{"material": "amorphous Si₉₂H₈ at 2.414 g/cm³", "nominal_atomic_percent": {"H": 8.0, "Si": 92.0}, "how_its_cells_were_made": "Learned potentials (NEPs) cooled 6 melts of about 105 atoms (starting temperature 1900 to 2100 K) at 4.1 to 17 K/ps, at the stated density. Of several coolings of each, the amorphous one of lowest energy was annealed by the learned potential PET-MAD. The amorphous ones were 3 from NEP89 and 3 from the NEP fitted to PBEsol. VASP, in r²SCAN+rVV10 without spin, then relaxed each glass's atoms at 0 K. Springs hindered gas molecules from forming while it was hot. The density is an input. So fast a quench leaves far more dangling bonds than a real film has, and the composition may really crystallise or unmix.", "cell": "Number 5 of 6. One cell's values scatter about the glass's.", "atoms_in_the_cell": {"H": 8, "Si": 97}, "structure": {"method": "A learned potential's quench, last relaxed in r²SCAN+rVV10 by our DFT code.", "cubic_cell_side_angstrom": 12.341, "positions_angstrom": {"H": [[2.26, 0.93, 12.29], [2.93, 1.88, 7.74], [4.56, 11.13, 11.38], [2.06, 10.94, 6.75], [0.52, 12.23, 7.59], [2.72, 12.28, 8.49], [4.27, 0.97, 11.59], [11.4, 2.56, 9.43]], "Si": [[8.63, 6.57, 6.33], [2.93, 6.79, 7.09], [4.5, 5.91, 10.27], [7.37, 11.94, 4.77], [3.8, 3.11, 7.82], [0.45, 2.64, 8.87], [4.15, 11.36, 8.47], [11.79, 6.95, 5.45], [9.51, 1.15, 9.38], [11.19, 9.02, 4.34], [5.76, 2.63, 4.98], [0.54, 9.58, 9.34], [9.16, 1.21, 7.06], [2.19, 8.84, 10.77], [4.25, 6.44, 0.14], [1.47, 8.04, 5.85], [12.27, 3.03, 1.23], [7.26, 4.47, 0.84], [4.55, 10.09, 6.57], [0.02, 5.58, 3.69], [4.88, 8.66, 0.78], [1.87, 11.85, 0.26], [1.79, 0.53, 4.13], [9.77, 10.93, 12.18], [0.38, 3.7, 6.79], [8.98, 8.97, 3.76], [5.4, 0.57, 4.05], [1.01, 9.95, 7.08], [9.44, 0.16, 3.86], [3.65, 11.66, 4.98], [11.03, 5.99, 9.0], [10.81, 0.42, 5.7], [9.8, 4.87, 10.67], [0.21, 9.58, 2.48], [7.39, 3.91, 7.98], [0.81, 5.81, 9.96], [6.33, 9.03, 9.9], [0.31, 6.42, 12.11], [3.85, 10.88, 1.1], [1.65, 3.72, 10.48], [5.11, 0.61, 1.73], [9.25, 1.55, 2.06], [7.64, 12.19, 9.78], [3.93, 2.69, 1.47], [0.54, 11.53, 10.62], [8.46, 3.13, 9.97], [7.52, 6.01, 4.35], [10.88, 8.32, 9.34], [10.47, 8.84, 11.62], [7.29, 10.45, 2.98], [6.82, 10.47, 6.44], [6.88, 9.26, 12.14], [0.29, 8.66, 0.23], [5.9, 2.32, 7.26], [10.7, 5.29, 6.79], [11.33, 10.56, 6.16], [3.87, 3.73, 9.99], [7.54, 11.44, 11.95], [0.22, 1.85, 5.29], [9.14, 3.47, 6.46], [8.63, 7.85, 0.4], [5.0, 7.65, 6.69], [8.36, 8.79, 6.0], [2.19, 5.68, 0.74], [5.7, 0.71, 8.89], [2.56, 2.6, 3.37], [10.43, 5.51, 2.36], [10.92, 0.32, 11.16], [2.02, 8.63, 3.6], [11.09, 4.82, 0.27], [5.04, 1.94, 10.76], [7.3, 0.93, 0.92], [5.55, 7.18, 4.5], [2.67, 7.03, 9.39], [3.7, 10.14, 3.29], [7.78, 3.72, 4.52], [0.53, 11.93, 2.21], [11.28, 1.0, 1.03], [2.54, 4.57, 6.6], [9.81, 9.58, 7.68], [8.87, 3.77, 2.48], [5.6, 8.88, 2.97], [7.78, 10.34, 8.52], [0.33, 3.31, 3.49], [4.15, 5.66, 3.52], [8.74, 7.04, 2.6], [6.78, 6.2, 7.63], [7.01, 2.65, 11.75], [5.11, 4.78, 1.59], [4.19, 10.08, 10.36], [6.59, 6.74, 9.83], [3.79, 3.85, 4.83], [2.05, 6.43, 2.88], [9.46, 10.79, 2.24], [1.16, 0.46, 8.81], [7.99, 6.01, 11.55], [2.01, 3.36, 0.37]]}}, "density": {"method": "It's an input.", "g_per_cm3": 2.41}, "pressure": {"method": "The static pressure at that density, in r²SCAN+rVV10 by our DFT code.", "known_error": "It was within 1.5 GPa of VASP's in 19 films. It depends on the quench, and isn't a prediction of a deposited film's stress.", "gpa": 4.9}, "thermal_conductivity": {"method": "Calculated by the harmonic theory of Allen and Feldman, in r²SCAN+rVV10 without spin, by our plane-wave PAW DFT code. That relaxed the cell's atoms again at its volume, to 0.003 eV/Å, and found its force constants by perturbation theory, at 500 eV and the k-point (¼, ¼, ¼). They were interpolated to 4×4×4 wavevectors. The long-ranged forces of the Born charges are left out in this cell, where the filled and empty levels at that k-point, which may be a defect's, lie within 0.5 eV, and the levels there are smeared by 0.05 eV. A mode's diffusivity sums its couplings to the others by the heat flux, and we gave that sum's delta function a Gaussian's standard deviation of 1.2 meV, which is four spacings of the lower half of the modes. The modes have Bose–Einstein statistics, and the structure is frozen at every temperature. Anharmonicity, the long free paths of sound waves, any electrons' heat and a film's interfaces are left out.", "known_error": "It failed its check, and can read far too low. For 17 films of silicon nitride, silicon and carbon at room temperature, it gave a median 0.7 of the measured value, and 0.4 to 1.0 for eight in ten. It told them apart no better than one constant does. Hydrogenated silicon came out at a third of the measured value, and a bulk diamond-like carbon at under a tenth. Three carbon films read 0.8 to 1.5 at room temperature, and 0.4 to 0.9 at 100 K.", "cautions": ["Some of these results are doubtful; see the notes after them."], "at_300_k_w_per_m_k": 0.726, "along_x_y_and_z_at_300_k_w_per_m_k": [0.678, 0.76, 0.74], "by_temperature_w_per_m_k": {"100 K": 0.442, "150 K": 0.575, "200 K": 0.651, "250 K": 0.697, "300 K": 0.726, "400 K": 0.758, "500 K": 0.774, "600 K": 0.784}, "notes_on_the_results": {"cautions": ["In this cell, halving or doubling the Gaussian changes the value at 100 K by 13%."]}}, "run_times": ["r²SCAN+rVV10 relaxation, perturbation theory and Allen–Feldman sums in our DFT code (105 atoms): 1,389 s on 16 vCPUs (AMD EPYC)."]}